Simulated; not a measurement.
{"material": "amorphous SiO₂/largely crystalline HfO₂ with an oxide layer of 75% Tm and 25% Po", "family": "dipole layers between amorphous silica and largely crystalline hafnia", "design": {"dopant": "Po", "codopant": "Tm", "share": 75}, "added_cations_1e14_per_cm2": {"Po": 1.81, "Tm": 5.44}, "method": "Learned potentials made this structure. NEP89 quenched the two films, and PET-MAD relaxed them, and then, with every mass set to 25 u, melted the middle of the stack at 5000 K, held it at 3200 K for 4.5 ps, cooled it to 1400 K in 9 ps and then to 100 K, and relaxed it. r²SCAN in our DFT code at 500 eV (PAW, Γ point, dipole correction) then relaxed it for up to 12 steps, towards 0.12 eV/Å. Atoms tagged 0 stayed where the potentials put them, and those tagged 2 moved as one body. The undoped stacks' and crystalline oxides' values were calculated beforehand in our DFT code, with the same PAW files. A threshold shift is the vacuum step of a blank, which is the same stack with a layer of HfO₂, less this stack's. The learned potential is poor for open 4f shells, so it melted Lu in place of Tm, and only the DFT relaxation tells the two apart. There Tm is trivalent, with its 4f electrons held in the core, so their levels are left out of the gap.", "check_against_measurements": "This method missed its check: for six elements, differences between mean shifts were 0.32 V off, where 0.25 was allowed and predicting no change gives 0.44. That supports a large change's direction, and not its size. The other quantities are unchecked. No measured shift was compared for Po. No measured shift was compared for Tm.", "limits": "There is no silicon channel, gate metal or fixed charge, and the layer was put at the interface by hand. The potentials have no explicit long-range electrostatics. PET-MAD's energies favour large dipoles more than r²SCAN's do, so it probably exaggerates differences between layers. The slab's free faces can set its gap. The melt's height is fixed by an assumed volume for each oxide, which the added thickness mostly repeats.", "note": "This is one small glass. Its step scatters from glass to glass by 0.6 to 1.2 V, depending on the layer, so only the mean of many is a prediction. A state's shares are as our DFT code divides it among the atoms, and another division would give other shares.", "caution": "Some of these results are doubtful; see the notes after them.", "zero_of_the_shifts": "The blank only adds HfO₂ to HfO₂, which should shift nothing, yet its vacuum step lies 0.26 ± 0.05 V from that of the stack with no layer, for an unknown cause. So the zero of these shifts is unsure by about that much, and those from the blank were mostly more negative than the measured ones.", "threshold_shift_of_all_cells_V": {"mean": -0.529, "standard_error": 0.073, "cells": 125, "mean_from_the_stack_with_no_layer": -0.262}, "r2SCAN": {"vacuum_step_hafnia_less_silica_eV": -0.901, "slab_gap_eV": 2.279, "highest_filled_state_shares": {"O": 0.93, "Si": 0.0, "Hf": 0.01, "Tm": 0.06, "Po": 0.0}, "lowest_empty_state_shares": {"O": 0.48, "Si": 0.0, "Hf": 0.11, "Tm": 0.0, "Po": 0.41}, "threshold_shift_V": -0.692, "largest_force_left_eV_per_angstrom": 0.897, "dopants": {"Po": {"effective_coordination_number": 3.17, "oxygen_bond_angstrom": 2.045, "share_of_its_oxygens_on_Si": 0.43, "share_of_its_oxygens_on_Hf": 0.43}, "Tm": {"effective_coordination_number": 4.99, "oxygen_bond_angstrom": 2.201, "share_of_its_oxygens_on_Si": 0.22, "share_of_its_oxygens_on_Hf": 0.7}}, "Si_O_Si_bridges": 45, "oxygens_on_one_Si": 6, "O_O_bonds": 0}, "structure_from_the_learned_potentials": {"cell_angstrom": [10.5, 10.5, 29.0], "elements": "O O O Si O Si O Si O O O Si Si O Si O Si O O Si O O O Si Si O O O Si Si O Si O Si O Si O Si O Si O O Si O Si O O O O Si O O O O O O O O O O Si O Si O Si O O O O O Si O O O O O Hf O Hf Hf Hf Hf O O O O Hf O O Hf O O Hf O O Hf O O Hf O O O Hf O O O O Hf O Hf Hf O O O Hf O Hf O Hf O Hf O O Hf O O O O O O O O O O Hf Hf O Hf O Hf O O Hf O Tm O O Tm Tm O O O Tm O Tm O O Tm O O O O O Po Po", "tags": "000101100101110000010110110111000110101010011011010010101100001101010001111121112211212122222212221121112121221222111212111222212112112122122112111111111111111111111", "positions_angstrom": [[5.747, 2.725, 7.562], [1.735, 3.892, 5.594], [0.318, 4.396, 7.74], [6.302, 3.0, 9.084], [6.294, 5.914, 7.422], [4.498, 3.285, 11.582], [2.269, 4.639, 9.572], [0.259, 4.372, 6.113], [9.318, 0.576, 5.332], [0.807, 4.638, 12.662], [5.131, 6.697, 5.326], [9.838, 9.803, 10.722], [0.723, 5.035, 9.191], [0.404, 2.096, 12.342], [8.843, 1.992, 5.992], [10.344, 5.91, 5.709], [7.461, 5.685, 8.524], [9.013, 8.357, 5.972], [1.593, 8.544, 7.696], [5.786, 8.991, 11.683], [6.5, 4.325, 5.371], [5.374, 8.813, 10.048], [10.046, 0.94, 17.411], [5.953, 2.95, 5.973], [1.401, 8.119, 9.225], [4.614, 8.889, 12.723], [3.918, 0.04, 8.559], [10.152, 4.533, 10.318], [9.82, 4.952, 11.886], [4.209, 8.948, 8.94], [9.634, 3.344, 5.502], [9.035, 6.769, 6.174], [1.346, 0.962, 8.364], [1.596, 3.108, 12.814], [5.668, 2.382, 12.254], [6.416, 5.857, 5.793], [0.709, 9.133, 10.226], [2.049, 9.017, 6.213], [6.96, 1.855, 10.023], [10.226, 0.905, 8.395], [7.362, 6.437, 9.936], [4.352, 7.884, 7.665], [3.193, 3.701, 6.322], [0.731, 6.667, 9.178], [8.132, 7.356, 11.052], [0.735, 9.336, 5.356], [2.963, 8.214, 9.725], [4.523, 4.851, 12.039], [9.304, 1.963, 7.561], [6.898, 1.463, 11.626], [8.743, 6.346, 7.746], [9.842, 10.011, 7.668], [3.399, 6.644, 14.868], [4.4, 3.028, 5.408], [8.69, 8.723, 10.377], [3.531, 5.275, 6.803], [4.951, 3.436, 9.962], [2.939, 2.854, 11.842], [7.236, 1.981, 5.657], [2.794, 10.474, 6.321], [9.833, 9.723, 6.068], [7.792, 6.409, 5.218], [9.744, 1.139, 12.97], [8.278, 1.67, 12.452], [3.943, 6.858, 6.429], [9.697, 0.717, 9.914], [7.516, 4.09, 8.841], [9.396, 6.572, 11.75], [2.828, 7.73, 5.615], [3.059, 2.506, 7.444], [2.815, 0.906, 7.673], [6.541, 10.418, 11.728], [9.077, 7.78, 20.133], [10.002, 0.979, 14.594], [7.151, 1.906, 17.646], [9.968, 5.726, 18.436], [0.418, 5.597, 23.351], [1.886, 8.814, 13.867], [4.738, 5.947, 16.019], [2.348, 9.23, 18.157], [2.169, 8.261, 22.246], [7.416, 5.598, 23.351], [5.757, 7.643, 15.599], [2.243, 8.157, 20.108], [7.418, 6.85, 21.768], [7.142, 9.701, 17.282], [9.167, 8.261, 22.249], [3.892, 2.57, 17.904], [7.415, 4.126, 21.964], [5.664, 3.01, 22.253], [0.416, 9.376, 21.964], [9.165, 4.45, 23.778], [7.418, 0.345, 23.357], [7.415, 1.599, 21.776], [2.194, 9.922, 16.324], [0.417, 0.344, 23.358], [5.672, 9.698, 23.779], [2.167, 4.448, 23.781], [0.342, 1.621, 19.382], [2.276, 2.839, 20.117], [7.42, 9.379, 21.96], [9.695, 3.79, 15.674], [7.364, 1.826, 19.608], [2.183, 5.696, 19.55], [5.662, 1.642, 23.73], [2.34, 6.615, 11.629], [2.165, 6.89, 23.719], [0.532, 7.009, 19.577], [5.667, 6.893, 23.721], [3.916, 5.597, 23.349], [10.285, 5.545, 16.455], [3.913, 4.124, 21.961], [9.165, 9.696, 23.782], [9.168, 1.64, 23.73], [4.005, 1.564, 19.654], [7.322, 7.355, 18.246], [7.574, 7.874, 16.259], [2.164, 1.638, 23.732], [8.337, 0.671, 16.352], [5.664, 4.452, 23.775], [2.521, 4.123, 18.324], [1.635, 4.684, 16.589], [4.091, 5.442, 17.833], [2.165, 3.007, 22.256], [0.416, 6.849, 21.766], [3.917, 6.85, 21.766], [2.169, 9.695, 23.777], [5.625, 2.794, 20.173], [9.169, 6.891, 23.723], [3.945, 8.093, 18.002], [8.264, 6.016, 15.878], [0.417, 1.597, 21.774], [0.86, 2.926, 18.083], [5.609, 8.186, 20.2], [9.165, 3.009, 22.255], [4.085, 6.805, 19.539], [3.914, 1.598, 21.774], [5.67, 8.261, 22.247], [5.768, 5.619, 19.802], [3.919, 0.345, 23.357], [3.921, 9.377, 21.963], [9.186, 2.736, 20.058], [7.013, 9.307, 19.232], [0.417, 4.124, 21.964], [3.931, 9.183, 14.725], [8.641, 4.336, 12.752], [2.003, 2.882, 14.326], [7.808, 4.058, 14.68], [0.475, 9.19, 15.322], [0.297, 7.006, 15.212], [7.419, 2.0, 15.159], [5.664, 0.325, 19.45], [1.77, 6.758, 13.654], [4.767, 0.454, 15.368], [0.752, 2.432, 15.963], [0.681, 8.174, 17.935], [9.893, 10.146, 12.301], [5.43, 2.159, 16.195], [2.185, 0.431, 19.239], [8.781, 9.264, 15.474], [5.682, 4.305, 15.416], [8.444, 0.129, 19.628], [6.911, 7.822, 12.006], [7.738, 5.981, 19.747], [3.685, 5.93, 10.443]]}, "structure_after_r2SCAN": {"cell_angstrom": [10.5, 10.5, 29.0], "elements": "O O O Si O Si O Si O O O Si Si O Si O Si O O Si O O O Si Si O O O Si Si O Si O Si O Si O Si O Si O O Si O Si O O O O Si O O O O O O O O O O Si O Si O Si O O O O O Si O O O O O Hf O Hf Hf Hf Hf O O O O Hf O O Hf O O Hf O O Hf O O Hf O O O Hf O O O O Hf O Hf Hf O O O Hf O Hf O Hf O Hf O O Hf O O O O O O O O O O Hf Hf O Hf O Hf O O Hf O Tm O O Tm Tm O O O Tm O Tm O O Tm O O O O O Po Po", "tags": "000101100101110000010110110111000110101010011011010010101100001101010001111121112211212122222212221121112121221222111212111222212112112122122112111111111111111111111", "positions_angstrom": [[5.747, 2.725, 7.562], [1.735, 3.892, 5.594], [0.318, 4.396, 7.74], [6.256, 3.045, 9.07], [6.294, 5.914, 7.422], [4.345, 3.316, 11.449], [2.321, 4.896, 9.612], [0.259, 4.372, 6.113], [9.318, 0.576, 5.332], [0.62, 4.541, 12.56], [5.131, 6.697, 5.326], [9.78, 9.777, 10.649], [0.766, 5.104, 9.159], [0.306, 2.022, 12.133], [8.843, 1.992, 5.992], [10.344, 5.91, 5.709], [7.461, 5.685, 8.524], [9.013, 8.357, 5.972], [1.593, 8.544, 7.696], [5.733, 8.901, 11.539], [6.5, 4.325, 5.371], [5.453, 8.795, 9.899], [9.492, 1.17, 17.018], [5.953, 2.95, 5.973], [1.38, 8.145, 9.221], [4.417, 8.527, 12.336], [3.918, 0.04, 8.559], [10.14, 4.542, 10.188], [9.709, 4.943, 11.716], [4.204, 8.944, 8.906], [9.634, 3.344, 5.502], [9.035, 6.769, 6.174], [1.346, 0.962, 8.364], [1.475, 3.051, 12.619], [5.476, 2.352, 12.118], [6.416, 5.857, 5.793], [0.688, 9.168, 10.206], [2.049, 9.017, 6.213], [6.764, 1.76, 9.916], [10.226, 0.905, 8.395], [7.311, 6.436, 9.921], [4.352, 7.884, 7.665], [3.193, 3.701, 6.322], [0.633, 6.736, 9.149], [8.111, 7.36, 10.994], [0.735, 9.336, 5.356], [2.942, 8.262, 9.732], [4.356, 4.78, 12.148], [9.304, 1.963, 7.561], [6.689, 1.414, 11.516], [8.743, 6.346, 7.746], [9.842, 10.011, 7.668], [3.384, 6.473, 14.594], [4.4, 3.028, 5.408], [8.643, 8.708, 10.262], [3.531, 5.275, 6.803], [4.932, 3.576, 9.905], [2.78, 2.84, 11.598], [7.236, 1.981, 5.657], [2.794, 10.474, 6.321], [9.833, 9.723, 6.068], [7.792, 6.409, 5.218], [9.57, 1.153, 12.725], [8.148, 1.673, 12.157], [3.943, 6.858, 6.429], [9.65, 0.71, 9.886], [7.516, 4.09, 8.841], [9.371, 6.577, 11.66], [2.828, 7.73, 5.615], [3.059, 2.506, 7.444], [2.815, 0.906, 7.673], [6.309, 10.387, 11.778], [8.529, 8.3, 19.529], [9.671, 1.08, 14.336], [6.652, 2.159, 17.016], [9.39, 6.058, 18.03], [-0.116, 6.051, 22.745], [1.64, 8.499, 14.106], [4.808, 5.91, 15.673], [1.816, 9.755, 17.684], [1.634, 8.715, 21.64], [6.882, 6.052, 22.745], [5.561, 7.771, 15.143], [1.691, 8.597, 19.513], [6.884, 7.304, 21.161], [6.87, 9.871, 16.84], [8.633, 8.715, 21.643], [3.298, 2.811, 17.215], [6.881, 4.58, 21.357], [5.13, 3.464, 21.647], [-0.118, 9.83, 21.357], [8.631, 4.904, 23.172], [6.884, 0.799, 22.751], [6.881, 2.053, 21.169], [1.377, 10.658, 16.018], [-0.117, 0.798, 22.751], [5.137, 10.152, 23.172], [1.633, 4.902, 23.175], [-0.486, 1.851, 18.828], [2.074, 3.457, 19.518], [6.885, 9.833, 21.354], [9.145, 3.662, 15.33], [6.778, 2.208, 18.986], [1.636, 6.173, 18.817], [5.128, 2.096, 23.124], [2.016, 6.681, 11.903], [1.631, 7.344, 23.113], [-0.024, 7.452, 18.975], [5.132, 7.347, 23.115], [3.381, 6.051, 22.743], [9.55, 5.441, 16.147], [3.379, 4.578, 21.355], [8.631, 10.15, 23.175], [8.634, 2.094, 23.124], [3.476, 1.998, 19.075], [6.753, 7.598, 17.785], [7.33, 7.992, 15.829], [1.63, 2.092, 23.126], [7.883, 0.846, 15.816], [5.13, 4.906, 23.169], [2.044, 4.491, 17.731], [1.061, 5.03, 15.958], [3.727, 5.72, 17.344], [1.63, 3.461, 21.65], [-0.118, 7.303, 21.16], [3.383, 7.304, 21.16], [1.635, 10.149, 23.17], [5.103, 3.234, 19.543], [8.635, 7.345, 23.117], [3.336, 8.515, 17.375], [7.474, 5.888, 15.636], [-0.118, 2.051, 21.168], [0.338, 3.255, 17.68], [5.101, 8.603, 19.584], [8.631, 3.464, 21.649], [3.543, 7.239, 18.916], [3.38, 2.052, 21.168], [5.135, 8.715, 21.641], [5.176, 6.005, 19.401], [3.385, 0.799, 22.75], [3.387, 9.831, 21.357], [8.58, 3.229, 19.455], [6.701, 9.639, 18.798], [-0.117, 4.578, 21.358], [3.758, 8.868, 14.374], [8.422, 4.326, 12.389], [1.907, 2.857, 14.123], [7.359, 3.924, 14.206], [0.007, 9.27, 15.091], [-0.57, 7.003, 14.985], [6.844, 1.879, 14.527], [5.284, 0.705, 18.915], [1.407, 6.389, 14.002], [4.284, 0.259, 15.002], [0.489, 2.339, 15.684], [0.164, 8.648, 17.331], [9.768, 10.103, 12.229], [4.851, 2.107, 15.605], [1.605, 0.897, 18.853], [8.342, 9.435, 14.925], [5.307, 4.177, 14.925], [8.095, 0.624, 19.164], [6.92, 7.846, 11.975], [7.12, 6.295, 19.255], [3.532, 6.189, 10.858]]}, "notes_on_the_results": {"known_limit": "Where our DFT code holds a lanthanide's 4f shell in the core, it uses pslibrary's PAW files with an added f projector. That projector was set by agreement with VASP, so a repeat in VASP isn't wholly independent. "}, "run_times": ["melt and quench of 2 cells with the learned potential PET-MAD, 64 runs (165 atoms): 2,279 to 7,648 s each on 4 vCPUs (AMD EPYC, Intel Xeon).", "r²SCAN relaxation in our DFT code, 127 runs (165 atoms): 363 to 1,879 s each on 16 vCPUs (AMD EPYC, Intel Xeon).", "HSE06 single point in our DFT code, 4 runs (165 atoms): 775 to 1,304 s each on 16 vCPUs (AMD EPYC, Intel Xeon)."]}